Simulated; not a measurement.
{"formula": "NiP2", "space_group": "C2/c", "property": "infrared spectrum", "method": {"name": "r²SCAN, from the harmonic vibrations at Γ and the Born charges", "program": "dft", "known_error": "In our tests of r²SCAN on 200 measured infrared and Raman lines of 41 crystals, half of the frequencies were within 1.6% and nine in ten within 7%, soft ones worst, but no intensity was compared with a measurement."}, "notes": ["By symmetry, the optical modes are 3Ag + 3Bg, seen in Raman spectra alone; and 5Au + 4Bu, seen in infrared spectra alone.", "Only a few kinds of bond are examined in naming a mode's motion, so it may also stretch others.", "The lines are at their harmonic, transverse frequencies. Stability away from Γ wasn't calculated. Intensities are areas, averaged over directions and for a mole of the formula as it's written. A relative one has the largest as 100, and is null where symmetry forbids the line. Brackets give the direction of the field that is absorbed. Only the main shares of the kinetic energy are given.", "The remaining notes are on the crystal's structure and ground state.", "A real form can lie above another if it is made at high pressure or temperature. DFT can also misrank two forms, as r²SCAN puts rutile above anatase, and hcp Co above bcc."], "caution": "Some of these results are doubtful; see the notes after them.", "structure": {"cell": {"a": 6.472, "b": 5.574, "c": 5.596, "beta": 119.16}, "sites": [["Ni", "4c", 0.25, 0.25, 0], ["P", "8f", 0.1953, 0.115, 0.3332]], "relaxed_in": "r²SCAN", "starting_structure": "a measured one from the Crystallography Open Database"}, "values": {"infrared_active_lines": 9, "strongest_line_cm-1": 407, "its_intensity_km_per_mol": 136, "total_intensity_km_per_mol": 576, "highest_polar_longitudinal_frequency_cm-1": 424, "lines": [{"frequency_cm-1": 120, "symmetry": "Au (∥ b)", "relative_intensity": 13, "raman_active": false, "kinetic_energy": "Ni 97%"}, {"frequency_cm-1": 188, "symmetry": "Bu (⊥ b)", "relative_intensity": 0, "raman_active": false, "kinetic_energy": "Ni 59%, P 41%"}, {"frequency_cm-1": 216, "symmetry": "Bg", "relative_intensity": null, "raman_active": true, "kinetic_energy": "P 100%"}, {"frequency_cm-1": 248, "symmetry": "Bu (⊥ b)", "relative_intensity": 26, "raman_active": false, "kinetic_energy": "Ni 53%, P 47%"}, {"frequency_cm-1": 256, "symmetry": "Au (∥ b)", "relative_intensity": 8, "raman_active": false, "kinetic_energy": "Ni 76%, P 24%"}, {"frequency_cm-1": 326, "symmetry": "Au (∥ b)", "relative_intensity": 83, "raman_active": false, "kinetic_energy": "P 62%, Ni 38%", "motion": "stretches Ni–P"}, {"frequency_cm-1": 336, "symmetry": "Bu (⊥ b)", "relative_intensity": 92, "raman_active": false, "kinetic_energy": "Ni 50%, P 50%", "motion": "stretches Ni–P"}, {"frequency_cm-1": 372, "symmetry": "Ag", "relative_intensity": null, "raman_active": true, "kinetic_energy": "P 100%", "motion": "stretches Ni–P"}, {"frequency_cm-1": 407, "symmetry": "Bu (⊥ b)", "relative_intensity": 100, "raman_active": false, "kinetic_energy": "P 60%, Ni 40%", "motion": "stretches Ni–P"}, {"frequency_cm-1": 411, "symmetry": "Au (∥ b)", "relative_intensity": 68, "raman_active": false, "kinetic_energy": "P 74%, Ni 26%", "motion": "stretches Ni–P"}, {"frequency_cm-1": 416, "symmetry": "Au (∥ b)", "relative_intensity": 35, "raman_active": false, "kinetic_energy": "P 87%", "motion": "stretches Ni–P and P–P"}, {"frequency_cm-1": 427, "symmetry": "Ag", "relative_intensity": null, "raman_active": true, "kinetic_energy": "P 100%", "motion": "stretches P–P"}, {"frequency_cm-1": 444, "symmetry": "Bg", "relative_intensity": null, "raman_active": true, "kinetic_energy": "P 100%", "motion": "stretches Ni–P"}, {"frequency_cm-1": 464, "symmetry": "Ag", "relative_intensity": null, "raman_active": true, "kinetic_energy": "P 100%", "motion": "stretches P–P"}, {"frequency_cm-1": 470, "symmetry": "Bg", "relative_intensity": null, "raman_active": true, "kinetic_energy": "P 100%", "motion": "stretches P–P"}]}, "ground_state": {"method": "r²SCAN", "program": "dft", "energy_above_hull_meV_per_atom": 20, "magnetic_order": "none"}, "notes_on_the_results": {"notes": ["The second strongest line, at 336 cm⁻¹, is 92% as strong as the strongest, so a small error could make them change places.", "The Born charges, as means over directions and each element's atoms, are −2.04 for Ni and 1.02 for P. A line's dipole needn't follow from the mean Born charges, since their principal values run from −2.95 to −0.31 for Ni and from 0.13 to 1.87 for P.", "The remaining notes are on the crystal's structure and ground state.", "The crystal lies 20 meV per atom above another structure of this formula, one built by analogy with a form of CoP₂, in space group Pnnm.", "In r²SCAN, a gap as narrow as this crystal's is often half the real one, or less."]}, "run_times": {"this_property": ["r²SCAN DFPT Γ-point phonons, permittivity and Born charges with their ground state (6 atoms, 441 k-points, further k-points of its own for the field's response): 53 s on 16 vCPUs (AMD EPYC)."]}}